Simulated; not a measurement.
{"formula": "TaCo2B", "space_group": "P2_1/c", "property": "relaxed structure and formation energy", "method": {"name": "r²SCAN", "program": "dft", "known_error": "On magnetic metals in our tests, it missed measured formation enthalpies by 0.08 eV per atom and volumes by 2% on average."}, "notes": ["A learned potential took the relaxation's first steps, and DFT finished it. No distortion of lower symmetry was looked for, except any that an order of spins or orbitals brings, so the crystal may be unstable against one.", "The values with spin–orbit coupling rest on a further run, with no atom moved and the spins started along c. All the others leave it out.", "The hull is built from a list of measured and predicted phases of these elements, in the same method. Most of those were relaxed by a learned potential and then loosely by DFT, which in a few left the potential's cell as it was.", "In our tests the cohesive energies of 22 transition metals missed by 0.4 eV per atom on average, and a compound carries its elements' errors in proportion.", "The states at the Fermi level are averaged over about 0.1 eV.", "A label such as Co1 counts that element's sites, in the structure's order.", "The formation energy is relative to bcc Ta, ferromagnetic fcc Co (lower in r²SCAN than its usual form) and α-rhombohedral B.", "Our list of phases has no other structure of this formula, so none was compared.", "r²SCAN puts the magnetic metals Cr, Fe and Co too low in energy beside many of their compounds, so one that has been made can seem unstable, most of all where that element is among its competing phases. In our tests, the formation energies of CoSb, Co₂P, Zr₂Co, HfCo₂, FeGe, FeSi and Cr₃Si lay about 0.1 to 0.2 eV per atom above measured ones, but those of Pt's alloys with Cr or Fe (CrPt₃, FePt, FePt₃ and Fe₃Pt) lay about as far below.", "r²SCAN can give a metal moments that are too large, or that the real one lacks, and can choose the wrong order."], "structure": {"cell": {"a": 4.576, "b": 6.387, "c": 6.232, "beta": 110.31}, "sites": [["Ta", "4e", 0.1165, 0.2328, 0.0286], ["Co", "4e", 0.2843, 0.5559, 0.8465], ["Co", "4e", 0.3039, 0.5555, 0.3009], ["B", "4e", 0.4505, 0.7247, 0.6145]], "relaxed_in": "r²SCAN", "before_relaxation": {"source": "a calculated one from the Materials Cloud three-dimensional crystals database, as copied in the data set Massive Atomic Diversity", "space_group": "P2_1/c", "cell": {"a": 4.543, "b": 6.286, "c": 6.208, "beta": 110.31}, "sites": [["Ta", "4e", 0.1239, 0.2343, 0.0309], ["Co", "4e", 0.2785, 0.5569, 0.8426], ["Co", "4e", 0.3008, 0.5546, 0.3017], ["B", "4e", 0.4443, 0.7254, 0.6127]]}}, "values": {"formation_energy_eV_per_atom": -0.433, "energy_above_hull_meV_per_atom": 27, "cohesive_energy_eV_per_atom": 6.33, "band_gap_eV": 0.0, "states_at_fermi_level_per_eV_per_atom": 0.34, "unenhanced_sommerfeld_coefficient_mJ_per_K2_per_mol_of_atoms": 0.8, "density_g_per_cm3": 12.04, "volume_Å3_per_atom": 10.68, "magnetic_order": "antiferromagnetic", "kind_of_order_is_decided_in_this_method": true, "net_moment_μB_per_formula_unit": 0.0, "formation_energy_with_spin_orbit_eV_per_atom": -0.435, "band_gap_with_spin_orbit_eV": 0.0, "states_at_fermi_level_with_spin_orbit_per_eV_per_atom": 0.34, "dimensions_of_bonding": 3, "is_polar": false, "nearest_neighbours_Å": {"Co–B": 2.08, "Ta–B": 2.43}, "neighbours": {"Ta": "3 B (2 at 2.43 and 1 at 2.44 Å), 10 Co at 2.60 to 2.91 Å and 3 Ta (2 at 3.12 and 1 at 3.14 Å) [1 more B at 3.25 Å]", "Co1": "3 B (1 at 2.11, 1 at 2.14 and 1 at 2.41 Å), 5 Co at 2.33 to 2.80 Å and 5 Ta at 2.60 to 2.91 Å", "Co2": "3 B (2 at 2.08 and 1 at 2.13 Å), 5 Co at 2.47 to 2.80 Å and 5 Ta at 2.62 to 2.74 Å", "B": "6 Co (5 at 2.08 to 2.14 and 1 at 2.41 Å) and 3 Ta (2 at 2.43 and 1 at 2.44 Å)"}, "lowest_mixture_of_other_formulas": [{"formula": "TaCoB", "space_group": "P-62m", "share_of_atoms": 0.75, "formation_energy_eV_per_atom": -0.614, "structure_is_by_analogy": true}, {"formula": "Co", "share_of_atoms": 0.25}], "energy_above_that_mixture_meV_per_atom": 27}, "run_times": {"relaxation_and_ground_state": ["r²SCAN single point (16 atoms, 60 k-points, spin-polarised): 69 s on 4 vCPUs (Intel Xeon).", "r²SCAN single point, 21 runs: from 10 s (16 atoms, 280 k-points, light settings) to 4.4 min (32 atoms, 288 k-points, spin-polarised) on 16 vCPUs, summing to 26 min.", "r²SCAN single point (16 atoms, 280 k-points, spin-polarised, light settings): 2.6 min on 32 vCPUs (AMD EPYC).", "r²SCAN relaxation, 4 runs (spin-polarised): from 3.4 min (16 atoms, 210 k-points, 7 steps) to 8.8 min (32 atoms, 120 k-points, 14 steps) on 16 vCPUs, summing to 27 min.", "r²SCAN single point, with its SCF unconverged (16 atoms, 280 k-points, spin-polarised, light settings): 7.5 min on 16 vCPUs (AMD EPYC).", "r²SCAN single point with band energies, 2 runs (32 atoms, 288 k-points, bands at 217 k-points, spin-polarised): 9.3 to 10 min each on 16 vCPUs (AMD EPYC).", "r²SCAN single point with density of states (32 atoms, 72 k-points, 576-point k-mesh for the density of states, spin-polarised): 3.1 min on 16 vCPUs (AMD EPYC).", "r²SCAN+SOC single point with density of states (32 atoms, 72 k-points, 576-point k-mesh for the density of states): 43 min on 16 vCPUs (AMD EPYC).", "Together these used 35 vCPU-hours."]}}